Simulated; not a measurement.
{"formula": "Pa3Sb4", "space_group": "I-43d", "property": "Mössbauer parameters", "of": {"nucleus": "121Sb"}, "method": {"name": "r²SCAN+rVV10", "program": "dft", "known_error": "In our tests its isomer shifts missed 16 measured ones by 0.5 mm/s on average, and its quadrupole couplings missed 83 measured ones of various elements, three of them Sb's, by 10% in the median."}, "notes": ["The parameters are for atoms at rest. Velocities are for the γ ray of 37.13 keV. The coupling is eQVzz, for the ground level's tabulated quadrupole moment Q of −543 mb (Stone, IAEA, INDC(NDS)-0833, 2021).", "The hyperfine field rests on the calculated magnetic order, leaves out its orbital and dipolar parts, and isn't given as a value. At Sb in Pd₂MnSb it was 15% too large (Phys. Rev. C 13, OSTI 7362589).", "The isomer shift is against InSb, from the density at the nucleus by a straight line that is fitted to the measured shifts of 16 sites. In our tests that line put InSb itself at +0.47 mm/s, and not at zero. How well it ranks similar crystals hasn't been tested.", "Spin–orbit coupling is left out, which can move the gradients at and beside Pa and Sb. In our tests it moved some heavy elements' by next to nothing, and Bi's in Bi₂Se₃ by over half.", "The gradients are those of the magnetic state, whose order, uneven filling of the orbitals or slight distortion can give a site a gradient or an asymmetry that the structure's symmetry forbids.", "The remaining notes are on the crystal's structure and ground state.", "Few compounds of Pa have been made, so a missing competing phase is likelier than usual.", "A partly filled 5f shell has several states in r²SCAN, and a calculation can end in one that is up to 0.1 eV per atom above the lowest, with another gap and another ranking of the magnetic orders. In our tests, r²SCAN's volumes for metals with moments on uranium, plutonium or americium ran from 6% too small to 15% too large.", "The ground state's moments on protactinium are the spins alone, without the orbital moments that spin–orbit coupling brings. The real moments on protactinium, and their order, may be quite different, and in many such metals they vanish.", "DFT can miss strong correlation in the 5f bands of protactinium, so the real states at the Fermi level may be quite different.", "r²SCAN+rVV10 can give a metal moments that are too large, or that the real one lacks, and can choose the wrong order."], "caution": "The crystal's structure or ground state is in some doubt; see the notes after the results.", "values": {"sites": {"Sb": {"isomer_shift_mm_per_s": 0.88, "quadrupole_coupling_mm_per_s": 1.59, "Vzz_1e21_V_per_m2": -3.62, "asymmetry": 0, "Vzz_axis": "along ⟨111⟩", "contact_hyperfine_field_T": null}}}, "structure": {"cell": {"a": 9.157}, "sites": [["Pa", "12a", 0.375, 0, 0.25], ["Sb", "16c", 0.0793, 0.0793, 0.0793]], "relaxed_in": "r²SCAN+rVV10", "starting_structure": "a calculated one from the Materials Project"}, "ground_state": {"method": "r²SCAN+rVV10", "program": "dft", "energy_above_hull_meV_per_atom": 0, "magnetic_order": "ferromagnetic"}, "notes_on_the_results": {"notes": ["At Sb the calculation gives a contact hyperfine field of −16.5 T, counted as positive along the crystal's net spin moment.", "By Löwdin's projections, Sb's valence shell holds 1.42 s and 3.40 p electrons, of which the p orbital along the axis of Vzz holds 1.15 electrons, and the two across it 1.13 each on average. These counts move charge from anions to cations, so they compare only between sites with like neighbours, and to about 0.03 electron. In our tests an imbalance of under 0.2 electron followed the gradient poorly. In a few test crystals an s electron was worth about −19 mm/s of shift, and a p electron +1.", "The remaining notes are on the crystal's structure and ground state.", "Spin–orbit coupling takes the ground state's density of states at the Fermi level from 1.41 to 1.78 per eV per atom. So large a change may come from a sharp peak, and is then unreliable."]}, "run_times": {"this_property": ["r²SCAN+rVV10 single point with electric field gradients, 2 runs (14 atoms, spin-polarised): 76 s (7×7×7 k-mesh) and 2.6 min (8×8×8 k-mesh) on 16 vCPUs (AMD EPYC).", "r²SCAN+rVV10 single point (14 atoms, 256 k-points, spin-polarised): 1.8 min on 16 vCPUs (AMD EPYC).", "Together these used 91 vCPU-minutes."]}}